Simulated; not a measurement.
{"formula": "YAu2Zn4", "space_group": "Cmmm", "property": "optical response and colour of a metal", "method": {"name": "r²SCAN", "program": "dft", "known_error": "In our tests on 21 metals, its reflectance near 633 nm missed the measured one by 4 percentage points in the median, but by 19 to 28 in copper, TiN and AuAl₂, and in an earlier test by 38 in VN."}, "notes": ["The spectrum is that of independent particles, without local fields or spin–orbit coupling. The free electrons' damping isn't calculated, but taken as 0.1 eV. The transitions between bands are smeared by 0.1 eV, and their lifetimes, which would smooth peaks and dips, are left out.", "A reflectance is a flat surface's at normal incidence, and the colour is that of its mirror reflection in daylight. They and ε are means over polarisations. The film is free-standing and has that mean ε, and the sunlight is AM1.5G. The sphere is far smaller than the wavelength, and a value for a range is a mean over photon energy. The dip is the lowest clear local minimum from 390 to 750 nm, and its place is only rough.", "r²SCAN puts the filled d bands of Au too high, so any transitions from them begin too low, in a true metal by some tenths of an eV.", "The lowest plasmon is taken as the first energy at which ε₁ rises through zero with an ε₂ under 2, or under 5 if that zero is sharp. The strongest peak of energy loss can lie far higher. Over 8 eV ε₁ often grazes zero, so the plasmon can be many eV wide, and another zero could have counted. Its energy hasn't been tested against measurement."], "values": {"unscreened_plasma_energy_of_free_electrons_eV": 6.79, "least_unscreened_plasma_energy_over_polarisations_eV": 5.15, "polarisation_of_plasmon_and_onset": "along a", "lowest_plasmon_eV": 11.98, "interband_onset_eV": null, "reflectance_percent": {"450 nm": 61, "550 nm": 65, "633 nm": 60, "650 nm": 62}, "permittivity_at_633_nm": {"ε1": -6.5, "ε2": 16}, "dip_in_reflectance": {"wavelength_nm": 620, "reflectance_percent": 60}, "interband_ε2": {"0.5 eV": 85, "0.75 eV": 48, "1 eV": 29, "1.25 eV": 21, "1.5 eV": 17, "2 eV": 16, "3 eV": 12, "5 eV": 4.6}, "plasmonic_quality_−ε1/ε2_at_633_nm": 0.41, "colour_CIELAB": {"L*": 84, "a*": -3, "b*": 2, "C*": 3}, "sunlight_absorbed_by_an_opaque_piece_percent": 27, "daylight_through_a_10_nm_film_percent": 24, "width_of_hyperbolic_range_eV": 0.0, "absorption_of_a_small_sphere_in_water_um2_per_um3": {"400 to 700 nm": 16, "700 to 1350 nm": 3.4}, "mean_interband_ε2_from_800_to_2500_nm": 36}, "structure": {"cell": {"a": 3.923, "b": 16.551, "c": 3.835}, "sites": [["Y", "2a", 0, 0, 0], ["Au", "4j", 0, 0.4164, 0.5], ["Zn", "4i", 0, 0.3063, 0], ["Zn", "4j", 0, 0.1901, 0.5]], "relaxed_in": "r²SCAN", "starting_structure": "a calculated one from the Alexandria database"}, "ground_state": {"method": "r²SCAN", "program": "dft", "energy_above_hull_meV_per_atom": 48, "magnetic_order": "none"}, "notes_on_the_results": {"notes": ["The free electrons' plasma energy is 6.79 eV (7.5 along a, 5.1 along b and 7.4 along c). The plasmon is given for light polarised along a, where the crystal conducts best. With the transitions between bands, the lowest plasmon lies at 11.98 eV, where that polarisation's ε₁ rises through zero and ε₂, with the free electrons' part, is 1.2.", "Up to 8 eV, the mean ε₂ of the transitions between bands has a local peak of 18 at 2.2 eV. For light polarised along a, the ε₂ of the transitions between bands is already over 1 at 0.3 eV, the lowest energy that is looked at, so no onset is given. A clear window, in which it stays under 1 just above the plasmon, is looked for only where the plasmon lies under 5 eV.", "At 633 nm, by axis, ε is −9.4 + 17i along a, −0.55 + 17i along b and −9.5 + 13i along c. Depending on the polarisation, it reflects 64% along a, 52% along b and 65% along c, a contrast of 13 points.", "The absorption of a small sphere of it in water has no strong, clear peak between 0.5 and 5 eV, but rises to 113 μm² per μm³ by 5 eV. The sphere's plasmon needs ε₁ near −3.5 and a small ε₂."]}, "run_times": {"this_property": ["r²SCAN single point with independent-particle optics (7 atoms, 512 k-points, 256-point k-mesh for the optics, 94 bands, k·p interpolation between the k-points): 1.9 min on 4 vCPUs (Intel Xeon)."]}}